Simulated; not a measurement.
{"formula": "Na2SnTeO6", "space_group": "P2_1/c", "property": "refractive index and optical absorption", "method": {"name": "r²SCAN by independent particles, moved to HSE06's gap, without excitons, local fields, phonons or spin–orbit coupling", "program": "dft", "known_error": "In our tests on 54 crystals with direct gaps over 1.2 eV, it missed the refractive index measured below the gap by 3% on average, while Abbe numbers were about a quarter too high, and absorption near the edge was often only half the measured."}, "notes": ["If p, d or f levels of Te form a band edge, spin–orbit coupling mixes them, which can brighten a weak or forbidden transition, though not one that parity forbids, and can shrink the spread between polarisations.", "The onsets share the error of HSE06's gap. In our tests on 31 oxides and halides of Zn, Cd, Ga, In, Ge, Sn or Sb, HSE06's gap was nearly always narrower than the measured one, by 0.55 eV on average.", "The remaining notes are on the crystal's structure and ground state.", "A real form can lie above another if it is made at high pressure or temperature. DFT can also misrank two forms, as r²SCAN puts rutile above anatase, and hcp Co above bcc.", "The gap of an oxide of Zn, Cd, In or tetravalent Sn in r²SCAN is often half the real one."], "values": {"refractive_index_at_long_wavelengths": 1.9, "electronic_permittivity": 3.63, "refractive_index_at_589_nm": 1.96, "birefringence_at_long_wavelengths": 0.001, "birefringence_at_589_nm": 0.001, "abbe_number": 23, "onset_of_direct_absorption_at_1_per_μm_eV": 3.71, "onset_above_band_gap_eV": 0.71, "onset_of_direct_absorption_at_10_per_μm_eV": 4.03, "direct_absorption_at_589_nm_per_μm": 0, "efficiency_of_an_ideal_solar_cell_0.5_μm_thick_by_direct_absorption_percent": 0.7}, "structure": {"cell": {"a": 5.405, "b": 5.483, "c": 9.41, "beta": 125.07}, "sites": [["Na", "4e", 0.2406, 0.0409, 0.7498], ["Sn", "2a", 0, 0, 0], ["Te", "2d", 0.5, 0, 0.5], ["O", "4e", 0.1664, 0.1966, 0.4547], ["O", "4e", 0.2601, 0.7131, 0.4526], ["O", "4e", 0.3487, 0.0251, 0.2589]], "relaxed_in": "r²SCAN", "starting_structure": "a measured one from the Crystallography Open Database"}, "ground_state": {"method": "r²SCAN", "program": "dft", "energy_above_hull_meV_per_atom": 43, "magnetic_order": "none"}, "notes_on_the_results": {"notes": ["Every transition is moved up by 0.93 eV, which makes the least direct gap 3.00 eV, as in HSE06. That is also its band gap.", "The transition across r²SCAN's least direct gap, at Γ, is forbidden or nearly so: its Kane energy 2|p|²/m is under 0.01 eV. The first transition at that point whose mean Kane energy is 1 eV or more lies 0.72 eV higher.", "Direct absorption that is under 1 per μm, but can still matter in a thick piece, begins at the least direct gap of 3.00 eV.", "Some polarisation reaches 1 per μm at 3.69 eV, and at 3.83 eV all of them do, a spread of 0.14 eV. The first polarisation lies nearly perpendicular to the ab plane and the last at 4° from a, 89° apart.", "Up to 10 eV, the mean ε₂, smoothed, has a peak of 2.0 at 5.3 eV.", "Sunlight (AM1.5G) offers 1.9 mA/cm² above the band gap of 3.00 eV, of which a film 500 nm thick on a mirror, with no reflection at its front, absorbs 0.3. With only the radiative loss of a perfect absorber with that gap, a film's efficiency would be 0.7%.", "The remaining notes are on the crystal's structure and ground state.", "The crystal lies 43 meV per atom above another structure of this formula, one from our own calculations in space group R3."]}, "run_times": {"this_property": ["HSE06 single point with band energies (20 atoms, 54 k-points, bands at 7 k-points): 53 s on 16 vCPUs (Intel Xeon).", "r²SCAN single point with independent-particle optics, 2 runs (20 atoms, 72 k-points): 20 s (1 k-point for the optics, 28 empty bands) and 9.3 min (53 empty bands) on 4 vCPUs (AMD EPYC).", "Together these used 53 vCPU-minutes."]}}